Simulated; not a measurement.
{"what": "The passage of one Ca atom through graphene with a six-atom hole (one ring).", "series": ["Metals through graphene with a six-atom hole (one ring) (the metal changes)", "Ca through openings in graphene (the opening changes)", "Ca through sheets with a six-atom hole (one ring) (the sheet changes)"], "method": "Plane-wave PAW DFT in our DFT code, with a smooth cutoff about 390 eV, Gaussian smearing of 0.05 eV, a dipole correction and a search for lower electronic states at each minimum and top. Structures, and every value that names no other method, are from r²SCAN+rVV10 on a shifted 2×2 k-mesh, at its own lattice constant. The values of HSE06+rVV10, rev-vdW-DF2, RPBE are single points at those structures, and not their own minima or saddles. HSE06's rVV10 has our DFT code's own fitted damping. RPBE has no dispersion. Each value under energies includes the change that r²SCAN+rVV10 gave on a shifted 4×4 k-mesh. The periodic cell is neutral, with one guest, and the sheet free-standing, with no substrate, metal film or field. Energies are static, with no zero-point or thermal terms, and with collinear spin and no spin–orbit coupling.", "search": "The learned potential PET-MAD-S 1.6 proposed the structures: it dropped the atom on up to ten spots of each face (or of one, where they're alike) and put it at 16 random places in the sheet, all within 3.4 Å of the defect's middle. The minima and tops given here were then relaxed in r²SCAN+rVV10, with every atom free and the cell fixed, the tops by a climbing elastic band. The atom was also dropped into the widest channel in r²SCAN+rVV10 itself. The path is the lowest over all those hops, which may be joined through copies by symmetry. Hops that looked far lower than the highest weren't climbed. No path was tried on which the atom stays behind in place of one of the sheet's, so a lower route may exist.", "lab_check": "The barriers are unchecked, as we found no measured one for a metal's passage through a known opening. Against related measurements, mostly on supported sheets or bulk crystals, r²SCAN+rVV10 missed two of our marks. Taking a top under the free atom's energy plus 0.3 eV as passable, it gave 4 of 5 reported outcomes (3 of them inferred with DFT's help), but not the only one that was blocked, Au at bilayer silica. For K on graphene it gave a binding 46% (0.46 eV) stronger, and a height just over 7% lower, than those on graphite, against marks of 25% and 7%. It met our marks on 6 bond lengths in graphene's holes (1.2% off on average; 4 are EXAFS fits of N-doped carbon powders) and on adatoms' sites and magnetism (5 of 6 right, but not Co's site).", "known_errors": "The search can miss a lower path or minimum. A second one, with other random starts and twice the effort, moved 5 of 58 random cases' barriers by over 0.1 eV: one down by 0.4 eV (53%), and four up by 8 to 14%. Another learned potential led DFT to a barrier over 0.1 eV lower in 2 of 27 (by 4 to 5%), and to such a deeper minimum in 1 of 28 (by 7% of its binding). Cells about twice as large moved 10 barriers by 0.05 eV on average (1.5% of their mean, but 45% of the smallest), and their binding energies by up to 7%, though the cases that depend most on the k-mesh weren't among them. In 4 cases VASP, on the same structures, differed by up to 0.02 eV in the barrier (at most 8%) and up to 0.13 eV in the binding energy (29% of that one).", "definitions": "A minimum counts if the guest has pulled none of the sheet's atoms from its place and lies within 4.2 Å of the defect's axis, or else only where no other was found. A landing is the lowest such one that an atom dropped from that side relaxed into, which can lie within the sheet, or at which the proposed paths stopped at over 0.5 Å from the middle on that side, if the way from there has the same top. A barrier is the path's top over that landing, so it leaves out the energy to get away again afterwards. The binding energy is the free atom's and the empty sheet's, less that of the deepest minimum that counts, which needn't lie on the path. A height is over the sheet's middle plane, as that lies about the atom. The solid metal is fcc Ca.", "empty_sheet": {"cell": "C66", "unstrained_lattice_constant_A": 2.455, "faces_are_alike": true, "widest_straight_channel_radius_to_the_nuclei_A": 2.92, "buckling_A": 0.0, "cell_moment_muB": {"r²SCAN+rVV10": 0.0, "HSE06+rVV10": 0.0, "rev-vdW-DF2": 0.0, "RPBE": 0.0}, "work_function_of_the_upper_face_eV": 4.36, "about": "This is the lowest form that was found from starts near the plain cut. One whose atoms have hopped to other sites could be lower.", "largest_move_as_the_opening_relaxed_A": 0.09}, "free_atom_moment_muB": {"r²SCAN+rVV10": 0.0, "HSE06+rVV10": 0.0, "rev-vdW-DF2": 0.0, "RPBE": 0.0}, "outcome": "From above the atom relaxes as far as it does from below, so no barrier was found on the way in. What holds it back is the depth of its minimum. In r²SCAN+rVV10 the opening holds the atom 5.5 eV more tightly than the perfect sheet does, so getting away costs more than passing.", "energies": {"barrier_from_above_eV": {"r²SCAN+rVV10": 0.0}, "binding_energy_eV": {"r²SCAN+rVV10": 6.64, "HSE06+rVV10": 6.49, "rev-vdW-DF2": 7.08, "RPBE": 6.49}, "deepest_minimum_over_the_solid_metal_eV": {"r²SCAN+rVV10": -4.4}, "deepest_minimum_over_an_adatom_on_the_perfect_sheet_eV": {"r²SCAN+rVV10": -5.45, "HSE06+rVV10": -5.59, "rev-vdW-DF2": -6.17, "RPBE": -6.14}}, "agreement": {"binding_energy": "The 4 functionals span 0.59 eV (9% of r²SCAN+rVV10's value), and agree on the sign."}, "landing_from_above": {"height_A": -0.0, "nearest_neighbours_A": {"C": [2.75, 2.77, 2.78, 2.9, 2.91, 2.91]}, "guest_hirshfeld_moment_muB": 0.07, "guest_bader_charge_e": 1.58, "largest_move_of_a_sheet_atom_A": 0.16, "cell_moment_muB": {"r²SCAN+rVV10": 1.09, "HSE06+rVV10": 1.01, "rev-vdW-DF2": 1.2, "RPBE": 1.18}, "work_function_of_the_upper_face_eV": 4.84}, "structures": {"about": "Cartesian positions in Å, from r²SCAN+rVV10, of the guest and of 24 of the sheet's atoms about its way.", "cell": [[14.728, 0.0, 0.0], [-7.364, 12.755, 0.0], [0.0, 0.0, 14.0]], "empty": ["C -1.22 3.55 0.00", "C 0.00 2.92 0.00", "C -1.23 4.97 0.00", "C 2.46 -2.83 0.00", "C 3.69 -3.55 0.00", "C 2.53 -1.46 0.00", "C 2.53 1.46 0.00", "C 3.68 0.71 0.00", "C 1.22 3.55 0.00", "C 2.46 2.83 0.00", "C 1.23 4.97 0.00", "C 3.68 -0.71 0.00", "C 4.92 -1.42 0.00", "C 4.92 1.42 0.00", "C 3.69 3.55 0.00", "C -3.68 0.71 0.00", "C -2.46 -2.83 0.00", "C -1.22 -3.55 0.00", "C -3.68 -0.71 0.00", "C -2.53 -1.46 0.00", "C -2.53 1.46 0.00", "C -2.46 2.83 0.00", "C 0.00 -2.92 0.00", "C 1.22 -3.55 0.00"], "landing_from_above": ["Ca 0.02 0.01 0.00", "C -1.23 3.54 0.00", "C 0.00 2.92 -0.01", "C -1.23 4.97 0.01", "C 2.45 -2.84 0.02", "C 3.69 -3.55 0.02", "C 2.52 -1.46 0.01", "C 2.39 1.38 -0.01", "C 3.65 0.73 -0.01", "C 1.23 3.54 -0.01", "C 2.46 2.79 -0.01", "C 1.23 4.96 0.00", "C 3.67 -0.70 0.00", "C 4.91 -1.42 -0.01", "C 4.89 1.42 -0.01", "C 3.68 3.53 -0.01", "C -3.64 0.73 -0.02", "C -2.45 -2.83 0.00", "C -1.19 -3.52 0.01", "C -3.67 -0.71 -0.02", "C -2.50 -1.45 -0.01", "C -2.39 1.38 -0.01", "C -2.46 2.79 0.00", "C 0.00 -2.77 0.01", "C 1.19 -3.53 0.02"]}, "run_times": ["relaxation with r²SCAN+rVV10 in our DFT code (2 atoms): 4 s on 8 vCPUs (AMD EPYC).", "starting structures, relaxed by the learned potential PET-MAD-S 1.6 (66 atoms): 50 s on 4 vCPUs (AMD EPYC).", "r²SCAN+rVV10 relaxations in our DFT code, with searches for lower electronic states, 22 runs (66 to 67 atoms): 136 to 482 s each on 16 vCPUs (AMD EPYC).", "a search for resting places and paths, by the learned potential PET-MAD-S 1.6 (67 atoms): 125 s on 8 vCPUs (AMD EPYC).", "single points in our DFT code, with searches for lower electronic states, by r²SCAN+rVV10, rev-vdW-DF2, RPBE, 3 runs (1 to 67 atoms): 96 to 405 s each on 16 vCPUs (AMD EPYC, Intel Xeon).", "HSE06+rVV10 single point in our DFT code, started from r²SCAN+rVV10's, with searches for lower electronic states (67 atoms): 27 s on one H100.", "HSE06+rVV10 single point in our DFT code, started from r²SCAN+rVV10's, with searches for lower electronic states, 2 runs (1 to 66 atoms): 13 to 26 s each on one H200.", "r²SCAN+rVV10 relaxation of the solid metal in our DFT code (1 atoms): 36 s on 8 vCPUs (AMD EPYC)."]}